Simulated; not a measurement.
{"formula": "Ag2GeSiS4", "space_group": "Pmn2_1", "property": "band gap under pressure", "method": {"name": "r²SCAN, from cells of slightly less and more volume with the shape and atoms relaxed, at 0 K", "program": "dft", "known_error": "In our tests of r²SCAN on nine mostly stiff crystals without moments, the gap's dE/d ln V was on average 1.0 eV from the measured one and its dE/dP 7 meV per GPa, though a soft crystal's error per GPa can be many times that."}, "notes": ["The remaining notes are on the crystal's structure and ground state.", "r²SCAN puts Cu's and Ag's filled d levels too high, so such a compound's gap is typically 0.6 to 1.1 eV too narrow, and can close."], "caution": "Some of these results are doubtful; see the notes after them.", "values": {"gap_slope_with_pressure_meV_per_GPa": null, "gap_slope_with_log_volume_eV": null, "least_direct_gap_slope_with_log_volume_eV": 2.67, "hydrostatic_bulk_modulus_GPa": 45.7}, "structure": {"cell": {"a": 8.786, "b": 6.511, "c": 6.09}, "sites": [["Ag", "4b", 0.2518, 0.1948, 0], ["Ge", "2a", 0, 0.2856, 0.4673], ["Si", "2a", 0, 0.6555, 0.9978], ["S", "2a", 0, 0.3481, 0.8667], ["S", "2a", 0, 0.6392, 0.3556], ["S", "4b", 0.2039, 0.8063, 0.9109]], "relaxed_in": "r²SCAN", "starting_structure": "a calculated one from the Alexandria database"}, "ground_state": {"method": "r²SCAN", "program": "dft", "energy_above_hull_meV_per_atom": 40, "band_gap_eV": 2.02, "magnetic_order": "none"}, "notes_on_the_results": {"notes": ["With 2% less and more volume (steps of 0.02 in ln V), and the shape and atoms relaxed, the pressure changes by +0.95 and −0.87 GPa, which is a bulk modulus of 45.7 GPa. Each 1% of volume changes a by 0.17%, b by 0.54% and c by 0.28%.", "The r²SCAN gap changes by +1 meV when squeezed and by −14 meV when stretched. Those make no single slope, as the top of the valence bands moves to another k-point when squeezed. The squeezed side alone gives a dE/d ln V of −0.07 eV and the stretched side −0.69, and neither counts as a result.", "The least direct gap changes by −55 meV when squeezed and by +52 meV when stretched, so its dE/d ln V is 2.67 eV and its dE/dP is −58.5 meV per GPa."]}, "run_times": {"this_property": ["r²SCAN relaxation in a fixed cell, 6 runs (16 atoms, 120 k-points): from 16 s (2 steps) to 33 s (6 steps) on 16 vCPUs (AMD EPYC), summing to 2.5 min.", "r²SCAN single point with band energies, 3 runs (16 atoms): from 12 s (36 k-points, bands at 49 k-points) to 14 s (24 k-points, bands at 50 k-points) on 16 vCPUs (AMD EPYC), summing to 38 s.", "Together these used 50 vCPU-minutes."]}}